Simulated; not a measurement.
{"formula": "CuCoTe4", "space_group": "C2/m", "property": "relaxed structure and formation energy", "method": {"name": "r²SCAN", "program": "dft", "known_error": "On compounds other than oxides and halides in our tests, it missed measured formation enthalpies by 0.06 eV per atom and volumes by 1.6% on average. Its competing phases and elements may have used any of our builds. Put on one zero, their energies agreed within 0.13 meV per atom in nine of ten, but about one magnetic run in fifty ended in another state."}, "notes": ["A learned potential took the relaxation's first steps, and DFT finished it. No distortion of lower symmetry was looked for, except any that an order of spins or orbitals brings, so the crystal may be unstable against one.", "The values with spin–orbit coupling rest on a further run, with no atom moved. All the others leave it out.", "The hull is built from a list of measured and predicted phases of these elements, in the same method. Most of those were relaxed by a learned potential and then loosely by DFT, which in a few left the potential's cell as it was.", "In our tests the cohesive energies of 22 transition metals missed by 0.4 eV per atom on average, and a compound carries its elements' errors in proportion.", "The states at the Fermi level are averaged over about 0.1 eV.", "A label such as Te1 counts that element's sites, in the structure's order.", "The formation energy is relative to fcc Cu, ferromagnetic fcc Co (lower in r²SCAN than its usual form) and trigonal Te.", "Our list of phases has no other structure of this formula, so none was compared."], "values": {"formation_energy_eV_per_atom": -0.073, "energy_above_hull_meV_per_atom": 41, "cohesive_energy_eV_per_atom": 3.02, "band_gap_eV": 0.0, "states_at_fermi_level_per_eV_per_atom": 0.38, "unenhanced_sommerfeld_coefficient_mJ_per_K2_per_mol_of_atoms": 0.9, "density_g_per_cm3": 7.41, "volume_Å3_per_atom": 23.65, "magnetic_order": "none", "formation_energy_with_spin_orbit_eV_per_atom": -0.069, "band_gap_with_spin_orbit_eV": 0.0, "states_at_fermi_level_with_spin_orbit_per_eV_per_atom": 0.4, "dimensions_of_bonding": 3, "is_polar": false, "nearest_neighbours_Å": {"Co–Te": 2.53, "Cu–Te": 2.56}, "neighbours": {"Cu": "6 Te (2 at 2.56 and 4 at 2.81 Å) [CuTe₆ octahedron, angles 79 to 101°]", "Co": "6 Te (2 at 2.53 and 4 at 2.59 Å) [CoTe₆ octahedron, angles 83 to 97°]", "Te1": "1 Cu at 2.56 Å and 2 Co at 2.59 Å", "Te2": "1 Co at 2.53 Å, 2 Cu at 2.81 Å and 2 Te at 3.09 Å"}, "shortest_distances_of_other_pairs_Å": {"Cu–Cu": 3.88, "Co–Co": 3.88, "Cu–Co": 3.98}, "lowest_mixture_of_other_formulas": [{"formula": "CuCo2Te4", "space_group": "Fd-3m", "share_of_atoms": 0.583, "formation_energy_eV_per_atom": -0.17, "structure_is_by_analogy": true}, {"formula": "Te", "share_of_atoms": 0.25}, {"formula": "CuTe", "space_group": "C2/m", "share_of_atoms": 0.167, "formation_energy_eV_per_atom": -0.091, "structure_is_from": "our own calculations"}], "energy_above_that_mixture_meV_per_atom": 41}, "structure": {"cell": {"a": 12.485, "b": 3.881, "c": 6.945, "beta": 122.49}, "sites": [["Cu", "2a", 0, 0, 0], ["Co", "2d", 0, 0.5, 0.5], ["Te", "4i", 0.1142, 0, 0.4357], ["Te", "4i", 0.3615, 0, 0.0692]], "relaxed_in": "r²SCAN", "before_relaxation": {"source": "a calculated one from the Alexandria database", "space_group": "C2/m", "cell": {"a": 12.511, "b": 3.897, "c": 6.974, "beta": 122.92}, "sites": [["Cu", "2a", 0, 0, 0], ["Co", "2d", 0, 0.5, 0.5], ["Te", "4i", 0.116, 0, 0.4424], ["Te", "4i", 0.3628, 0, 0.067]]}}, "notes_on_the_results": {"notes": ["Through its 6 Te, Cu shares edges with 2 Cu and 4 Co. Through its 6 Te, Co shares edges with 4 Cu and 2 Co.", "The CuTe in the mixture lies 12 meV per atom below a measured form, which is in space group Pmmn (COD 1526237).", "No lower state came from starting with parallel or opposed spins."]}, "run_times": {"relaxation_and_ground_state": ["The learned potential PET-OMat, first guess at the structure, which DFT may not use (6 atoms): 7 s on 4 vCPUs (Intel Xeon).", "r²SCAN single point, 13 runs (6 atoms): from 9 s (225 k-points, light settings) to 28 s (225 k-points, spin-polarised, light settings) on 4 vCPUs (AMD EPYC), summing to 3.7 min.", "r²SCAN single point, 8 runs (12 atoms, spin-polarised, light settings): from 15 s to 48 s (both of those: 120 k-points) on 16 vCPUs (AMD EPYC), summing to 2.9 min.", "r²SCAN relaxation, 3 runs: from 14 s (6 atoms, 288 k-points, 8 steps) to 46 s (12 atoms, 120 k-points, spin-polarised, 10 steps) on 16 vCPUs (AMD EPYC), summing to 94 s.", "r²SCAN single point with band energies (6 atoms, 300 k-points, bands at 432 k-points): 11 s on 16 vCPUs (AMD EPYC).", "r²SCAN single point with density of states (6 atoms, 135 k-points, 1,080-point k-mesh for the density of states): 10 s on 16 vCPUs (Intel Xeon).", "r²SCAN+SOC single point with density of states (6 atoms, 135 k-points, 1,080-point k-mesh for the density of states): 24 s on 16 vCPUs (AMD EPYC).", "Together these used 98 vCPU-minutes."]}}